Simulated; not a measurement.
{"formula": "BaPt4Sb6", "space_group": "C2/c", "property": "Mössbauer parameters", "of": {"nucleus": "121Sb"}, "method": {"name": "r²SCAN+rVV10", "program": "dft", "known_error": "In our tests its isomer shifts missed 16 measured ones by 0.5 mm/s on average, and its quadrupole couplings missed 83 measured ones of various elements, three of them Sb's, by 10% in the median."}, "notes": ["The parameters are for atoms at rest. Velocities are for the γ ray of 37.13 keV. The coupling is eQVzz, for the ground level's tabulated quadrupole moment Q of −543 mb (Stone, IAEA, INDC(NDS)-0833, 2021). A site's number counts its element's sites in the structure's order.", "The isomer shift is against InSb, from the density at the nucleus by a straight line that is fitted to the measured shifts of 16 sites. In our tests that line put InSb itself at +0.47 mm/s, and not at zero. How well it ranks similar crystals hasn't been tested.", "Spin–orbit coupling is left out, which can move the gradients at and beside Pt and Sb. In our tests it moved some heavy elements' by next to nothing, and Bi's in Bi₂Se₃ by over half.", "The remaining notes are on the crystal's structure and ground state.", "The ground state's band edges weren't searched for again with spin–orbit coupling, so its gap with that may be too wide. The ground state's two gaps alone don't show whether spin–orbit coupling has inverted the bands.", "Without spin–orbit coupling, a narrow gap in r²SCAN+rVV10 of a compound of Sb, Te, Hg or Tl can be too wide as well as too narrow."], "structure": {"cell": {"a": 9.345, "b": 8.935, "c": 12.933, "beta": 91.26}, "sites": [["Ba", "4e", 0, 0.1001, 0.25], ["Pt", "4a", 0, 0, 0], ["Pt", "4b", 0, 0.5, 0], ["Pt", "8f", 0.215, 0.2095, 0.7506], ["Sb", "8f", 0.1228, 0.4808, 0.6879], ["Sb", "8f", 0.1229, 0.2456, 0.9407], ["Sb", "8f", 0.2483, 0.3809, 0.44]], "relaxed_in": "r²SCAN+rVV10", "starting_structure": "a guess, made by putting other elements into another crystal's structure, and relaxing or resizing it with learned potentials"}, "values": {"sites": {"Sb1": {"isomer_shift_mm_per_s": 0.24, "quadrupole_coupling_mm_per_s": -5.46, "Vzz_1e21_V_per_m2": 12.5, "asymmetry": 0.49, "Vzz_axis": "at 87° to its shortest bond (to Pt)"}, "Sb2": {"isomer_shift_mm_per_s": 0.44, "quadrupole_coupling_mm_per_s": -5.73, "Vzz_1e21_V_per_m2": 13.1, "asymmetry": 0.49, "Vzz_axis": "at 89° to its shortest bond (to Pt)"}, "Sb3": {"isomer_shift_mm_per_s": 0.29, "quadrupole_coupling_mm_per_s": -4.82, "Vzz_1e21_V_per_m2": 11.0, "asymmetry": 0.18, "Vzz_axis": "at 89° to its shortest bond (to Pt)"}}, "mean_isomer_shift_mm_per_s": 0.33}, "ground_state": {"method": "r²SCAN+rVV10", "program": "dft", "energy_above_hull_meV_per_atom": 0, "magnetic_order": "none"}, "notes_on_the_results": {"notes": ["By Löwdin's projections, Sb1's valence shell holds 1.65 s and 3.35 p electrons, of which the p orbital along the axis of Vzz holds 1.00 electrons, and the two across it 1.18 each on average; Sb2's valence shell holds 1.65 s and 3.38 p electrons, of which the p orbital along the axis of Vzz holds 1.00 electrons, and the two across it 1.19 each on average; Sb3's valence shell holds 1.65 s and 3.35 p electrons, of which the p orbital along the axis of Vzz holds 1.01 electrons, and the two across it 1.17 each on average. These counts move charge from anions to cations, so they compare only between sites with like neighbours, and to about 0.03 electron. In our tests an imbalance of under 0.2 electron followed the gradient poorly. In a few test crystals an s electron was worth about −19 mm/s of shift, and a p electron +1."]}, "run_times": {"this_property": ["r²SCAN+rVV10 single point with electric field gradients (22 atoms, 72 k-points): 34 s on 16 vCPUs (Intel Xeon).", "r²SCAN+rVV10 single point (22 atoms, 72 k-points): 39 s on 16 vCPUs (Intel Xeon).", "Together these used 19 vCPU-minutes."]}}